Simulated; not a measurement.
{"formula": "Co2VSn", "space_group": "Fm-3m", "property": "shifts of the vibrations at Γ with pressure", "method": {"name": "harmonic modes at Γ, from force constants by displacements in r²SCAN, in cells with 2% less and more volume, with the shape and atoms relaxed, in the same magnetic order", "program": "The DFT code, with our own scripts for the modes and their slopes", "known_error": "In our only test on a metal, Sb, the slope was nearly twice the measured one, while in 14 insulators without moments, half of 62 measured slopes, all under 10 cm⁻¹ per GPa, were met within 0.4."}, "notes": ["A Grüneisen parameter is −d ln ν/d ln V, and a slope is that times the frequency over the bulk modulus, both at zero pressure and 0 K.", "In our tests on 20 non-magnetic metals in r²SCAN, 1.5 times the k-points along each axis changed the highest line's Grüneisen parameter by 3% or less in 18, and by 10 and 14% in the other two.", "In our tests, two codes' Grüneisen parameters differed by up to 0.15 for lines above 170 cm⁻¹, and mostly by up to 0.4 for those from 90 to 150, and none under 90 was compared.", "The k-points can move a metal's low modes far: in our tests a denser mesh raised one by half in one metal, and made a large imaginary one real in another.", "The values leave out spin–orbit coupling.", "The remaining notes are on the crystal's structure and ground state.", "r²SCAN can give a metal moments that are too large, or that the real one lacks, and can choose the wrong order."], "caution": "Some of these results are doubtful; see the notes after them.", "structure": {"cell": {"a": 5.975}, "sites": [["Co", "8c", 0.25, 0.25, 0.25], ["V", "4a", 0, 0, 0], ["Sn", "4b", 0.5, 0.5, 0.5]], "relaxed_in": "r²SCAN", "starting_structure": "a measured one from the Crystallography Open Database"}, "values": {"highest_mode_slope_cm-1_per_GPa": 2.3, "highest_mode_gruneisen_parameter": 1.91, "least_gruneisen_parameter_of_modes_from_50_cm-1": 1.91, "modes": [{"frequency_cm-1": 203, "symmetry": "T1u", "allowed_in": "infrared", "gruneisen_parameter": 2.73, "slope_cm-1_per_GPa": 2.9, "kinetic_energy_and_motion": "V 82%"}, {"frequency_cm-1": 216, "symmetry": "T2g", "allowed_in": "Raman", "gruneisen_parameter": 1.94, "slope_cm-1_per_GPa": 2.2, "kinetic_energy_and_motion": "Co 100%"}, {"frequency_cm-1": 229, "symmetry": "T1u", "allowed_in": "infrared", "gruneisen_parameter": 1.91, "slope_cm-1_per_GPa": 2.3, "kinetic_energy_and_motion": "Co 51%, Sn 49%"}], "bulk_modulus_GPa": 191}, "ground_state": {"method": "r²SCAN", "program": "dft", "energy_above_hull_meV_per_atom": 0, "magnetic_order": "ferromagnetic"}, "notes_on_the_results": {"notes": ["If it's really a metal, free electrons largely hide the infrared lines.", "Its harmonic spectrum, by frozen waves, isn't settled, since shifts of the atoms by about 0.003 Å changed the energy or the moments by more than harmonic forces allow. So its stability isn't known, and the same may have spoilt the numbers here."]}, "run_times": {"this_property": ["r²SCAN relaxation in a fixed cell, 3 runs (4 atoms, 16×16×16 k-mesh, spin-polarised, 1 step): 7 to 9 s each on 16 vCPUs (AMD EPYC), summing to 25 s.", "r²SCAN finite-difference Γ-point phonons with their ground state, 3 runs (4 atoms, 16×16×16 k-mesh, spin-polarised): 1.8 to 2.7 min each on 16 vCPUs (AMD EPYC), summing to 6.7 min.", "Together these used 1.9 vCPU-hours."]}}